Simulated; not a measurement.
{"series": "Ru adatoms on metals' bcc (100) faces", "what_changes": "the substrate's metal", "about": "These values are gathered from the members' own records, and the series may have further members that aren't given here. A pair of members is compared in the methods that have both. The methods disagree on it if two put it in opposite orders, each by more than any stated margin, and it's otherwise too close to tell if one is within that margin. Signs are counted likewise. A percentage is null where the mean size is within the margin. Agreement between methods doesn't show that they're right.", "quantities": [{"quantity": "barrier for hopping, in the easiest direction, in eV", "methods_and_checks": ["Plane-wave PAW in the DFT code. Sites and paths were searched on a learned potential that was corrected to each member's first method, and were converged in every semilocal one, while any hybrid's values are single points. A barrier for hopping is the highest saddle on the lowest route that was found from the adatom's lowest site to a copy of it, less that site's energy. On flat faces, mostly of metals, r²SCAN+rVV10's barriers have a median error of 26% against 87 measurements, which misses our mark of 20%."], "members": [{"member": "Nb(100)", "note": "Its own record lists a doubt.", "r²SCAN+rVV10": 1.442, "PBEsol": 1.449, "RPBE": 1.486}, {"member": "Mo(100)", "note": "Its own record lists a doubt.", "PBEsol": 1.087, "r²SCAN+rVV10": 1.12, "RPBE": 1.071}, {"member": "Ta(100)", "r²SCAN+rVV10": 1.869, "PBEsol": 1.863, "RPBE": 1.869}, {"member": "W(100)", "note": "Its own record lists a doubt.", "r²SCAN+rVV10": 1.472, "PBEsol": 1.578, "RPBE": 1.291}], "agreement": {"margin": 0.02, "all methods": {"on_each_member's_sign": {"agree": 4, "disagree": 0}, "on_each_pair's_order": {"agree": 5, "disagree": 1}}, "PBEsol against r²SCAN+rVV10": {"on_each_member's_sign": {"agree": 4, "disagree": 0}, "on_each_pair's_order": {"agree": 6, "disagree": 0}, "mean_difference": 0.0185, "mean_absolute_difference_as_percent_of_the_mean_size": 2.6, "mean_absolute_difference_in_changes_between_members_as_percent_of_their_mean_size": 18.9}, "RPBE against r²SCAN+rVV10": {"on_each_member's_sign": {"agree": 4, "disagree": 0}, "on_each_pair's_order": {"agree": 5, "disagree": 1}, "mean_difference": -0.0465, "mean_absolute_difference_as_percent_of_the_mean_size": 4.6, "mean_absolute_difference_in_changes_between_members_as_percent_of_their_mean_size": 31.8}}}, {"quantity": "barrier for exchange with a surface atom, in eV", "methods_and_checks": ["Plane-wave PAW in the DFT code. Sites and paths were searched on a learned potential that was corrected to each member's first method, and were converged in every semilocal one, while any hybrid's values are single points. In an exchange the adatom takes a surface atom's place, and that atom becomes the adatom. On flat faces, mostly of metals, r²SCAN+rVV10's barriers have a median error of 26% against 87 measurements, which misses our mark of 20%."], "members": [{"member": "Nb(100)", "note": "Its own record lists a doubt.", "r²SCAN+rVV10": 1.746, "PBEsol": 1.677, "RPBE": 1.756}, {"member": "Mo(100)", "note": "Its own record lists a doubt.", "PBEsol": 1.088, "r²SCAN+rVV10": 1.151, "RPBE": 1.148}, {"member": "Ta(100)", "r²SCAN+rVV10": 2.303, "PBEsol": 2.207, "RPBE": 2.223}, {"member": "W(100)", "note": "Its own record lists a doubt.", "r²SCAN+rVV10": 1.82, "PBEsol": 1.668, "RPBE": 1.726}], "agreement": {"margin": 0.02, "all methods": {"on_each_member's_sign": {"agree": 4, "disagree": 0}, "on_each_pair's_order": {"agree": 5, "disagree": 1}}, "PBEsol against r²SCAN+rVV10": {"on_each_member's_sign": {"agree": 4, "disagree": 0}, "on_each_pair's_order": {"agree": 5, "disagree": 0, "too_close_to_tell": 1}, "mean_difference": -0.095, "mean_absolute_difference_as_percent_of_the_mean_size": 5.4, "mean_absolute_difference_in_changes_between_members_as_percent_of_their_mean_size": 8.3}, "RPBE against r²SCAN+rVV10": {"on_each_member's_sign": {"agree": 4, "disagree": 0}, "on_each_pair's_order": {"agree": 5, "disagree": 1}, "mean_difference": -0.0418, "mean_absolute_difference_as_percent_of_the_mean_size": 2.7, "mean_absolute_difference_in_changes_between_members_as_percent_of_their_mean_size": 11.0}}}, {"quantity": "adsorption energy, in eV", "methods_and_checks": ["Plane-wave PAW in the DFT code. Sites and paths were searched on a learned potential that was corrected to each member's first method, and were converged in every semilocal one, while any hybrid's values are single points. An adsorption energy is from the clean slab and the free atom, and is negative where the atom binds. Against 26 measured adsorption energies of metal atoms, nearly all on metals, r²SCAN+rVV10's median error is 26% (0.53 eV; always guessing the measured median gives 15%), and it binds too strongly in 21. That misses our mark of 10%."], "members": [{"member": "Nb(100)", "note": "Its own record lists a doubt.", "r²SCAN+rVV10": -7.421, "PBEsol": -8.443, "RPBE": -6.886}, {"member": "Mo(100)", "note": "Its own record lists a doubt.", "PBEsol": -7.585, "r²SCAN+rVV10": -6.384, "RPBE": -5.983}, {"member": "Ta(100)", "r²SCAN+rVV10": -7.724, "PBEsol": -8.703, "RPBE": -7.146}, {"member": "W(100)", "note": "Its own record lists a doubt.", "r²SCAN+rVV10": -6.965, "PBEsol": -8.018, "RPBE": -6.404}], "agreement": {"margin": 0.02, "all methods": {"on_each_member's_sign": {"agree": 4, "disagree": 0}, "on_each_pair's_order": {"agree": 6, "disagree": 0}}, "PBEsol against r²SCAN+rVV10": {"on_each_member's_sign": {"agree": 4, "disagree": 0}, "on_each_pair's_order": {"agree": 6, "disagree": 0}, "mean_difference": -1.06, "mean_absolute_difference_as_percent_of_the_mean_size": 14.9, "mean_absolute_difference_in_changes_between_members_as_percent_of_their_mean_size": 15.6}, "RPBE against r²SCAN+rVV10": {"on_each_member's_sign": {"agree": 4, "disagree": 0}, "on_each_pair's_order": {"agree": 6, "disagree": 0}, "mean_difference": 0.519, "mean_absolute_difference_as_percent_of_the_mean_size": 7.3, "mean_absolute_difference_in_changes_between_members_as_percent_of_their_mean_size": 12.4}}}]}